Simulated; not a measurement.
{"formula": "NaSr2NpO6", "space_group": "P2_1/c", "property": "relaxed structure and formation energy", "method": {"name": "r²SCAN", "program": "dft", "known_error": "On compounds of Pa to Cm in our tests, with or without rVV10, it missed over 50 measured formation enthalpies by 0.07 to 0.08 eV per atom and 147 volumes by 2.2% on average."}, "notes": ["A learned potential took the relaxation's first steps, and DFT finished it. No distortion of lower symmetry was looked for, except any that an order of spins or orbitals brings, so the crystal may be unstable against one.", "The values with spin–orbit coupling rest on a further run, with no atom moved. All the others leave it out. With Pa to Cm we haven't tested the coupling's effect on the formation energy against measurement, and it can differ much between functionals and between programs.", "The hull is built from a list of measured and predicted phases of these elements, in the same method. Most of those were relaxed by a learned potential and then loosely by DFT, which in a few left the potential's cell as it was.", "In our tests the cohesive energies of Th to Cm missed by up to 1 eV per atom.", "A label such as O1 counts that element's sites, in the structure's order.", "The formation energy is relative to bcc Na, fcc Sr (ferromagnetic in r²SCAN, unlike the real metal; the moments lower that metal by about 8 meV per Sr atom), α-Np and O₂ molecules.", "Our list of phases has no other structure of this formula, so none was compared.", "Neptunium has no stable isotope, so this crystal is radioactive.", "Where empty 5f levels set the gap, that in r²SCAN can be far narrower than a hybrid functional's, and we haven't tested it against measurement.", "With spin–orbit coupling a gap in r²SCAN is usually too narrow, so it needn't be nearer the real one than the gap without."], "structure": {"cell": {"a": 5.881, "b": 6.076, "c": 10.112, "beta": 124.62}, "sites": [["Na", "2a", 0, 0, 0], ["Sr", "4e", 0.2301, 0.0536, 0.7455], ["Np", "2d", 0.5, 0, 0.5], ["O", "4e", 0.1769, 0.1815, 0.4544], ["O", "4e", 0.2596, 0.7289, 0.4368], ["O", "4e", 0.3766, 0.0447, 0.2719]], "relaxed_in": "r²SCAN", "before_relaxation": {"source": "a calculated one from the Alexandria database", "space_group": "P2_1/c", "cell": {"a": 5.94, "b": 6.144, "c": 10.243, "beta": 124.36}, "sites": [["Na", "2a", 0, 0, 0], ["Sr", "4e", 0.2267, 0.0532, 0.7436], ["Np", "2d", 0.5, 0, 0.5], ["O", "4e", 0.1782, 0.1814, 0.4542], ["O", "4e", 0.2553, 0.7325, 0.4307], ["O", "4e", 0.3847, 0.051, 0.275]]}}, "values": {"formation_energy_eV_per_atom": -2.913, "energy_above_hull_meV_per_atom": 0, "cohesive_energy_eV_per_atom": 5.52, "band_gap_eV": 1.41, "gap_is_direct": true, "least_direct_gap_eV": 1.41, "density_g_per_cm3": 5.93, "volume_Å3_per_atom": 14.87, "magnetic_order": "none", "formation_energy_with_spin_orbit_eV_per_atom": -2.956, "band_gap_with_spin_orbit_eV": 1.14, "least_direct_gap_with_spin_orbit_eV": 1.14, "dimensions_of_bonding": 3, "is_polar": false, "nearest_neighbours_Å": {"Np–O": 2.0, "Na–O": 2.36, "Sr–O": 2.49}, "neighbours": {"Na": "6 O (2 at 2.36, 2 at 2.37 and 2 at 2.40 Å) [NaO₆ octahedron, angles 85 to 95°]", "Sr": "8 O at 2.49 to 3.08 Å [1 more O at 3.52 Å]", "Np": "6 O (2 at 2.00, 2 at 2.01 and 2 at 2.02 Å) [NpO₆ octahedron]", "O1": "1 Np at 2.01 Å, 1 Na at 2.36 Å and 3 Sr (1 at 2.52, 1 at 2.81 and 1 at 2.88 Å)", "O2": "1 Np at 2.02 Å, 1 Na at 2.40 Å and 3 Sr (1 at 2.52, 1 at 2.72 and 1 at 3.08 Å)", "O3": "1 Np at 2.00 Å, 1 Na at 2.37 Å and 2 Sr at 2.49 and 2.55 Å"}, "shortest_distances_of_other_pairs_Å": {"Na–Sr": 3.4, "Sr–Np": 3.44}, "lowest_mixture_of_other_formulas": [{"formula": "Sr3NpO6", "space_group": "R-3", "share_of_atoms": 0.4, "formation_energy_eV_per_atom": -3.258, "structure_is_from": "Alexandria"}, {"formula": "Sr2NpO5", "space_group": "P2_1/c", "share_of_atoms": 0.32, "formation_energy_eV_per_atom": -3.284, "structure_is_by_analogy": true}, {"formula": "Na5NpO6", "space_group": "C2/m", "share_of_atoms": 0.24, "formation_energy_eV_per_atom": -2.271, "structure_is_from": "the Materials Project"}, {"formula": "O2", "space_group": "C2/m", "share_of_atoms": 0.04, "formation_energy_eV_per_atom": -0.028, "structure_is_from": "the Materials Project"}], "energy_above_that_mixture_meV_per_atom": -12}, "notes_on_the_results": {"notes": ["Through its 6 O, Na shares faces with 2 Sr, edges with 4 Sr, and corners with 2 Sr and 6 Np. Through its 8 O, Sr shares faces with 1 Na and 1 Np, edges with 2 Na, 4 Sr and 2 Np, and corners with 1 Na, 6 Sr and 1 Np. Through its 6 O, Np shares faces with 2 Sr, edges with 4 Sr, and corners with 6 Na and 2 Sr.", "The relaxed crystal is itself among the listed phases, one from Alexandria.", "No moments survive from a start with parallel spins.", "The band gap is direct, at the zone-boundary point k = (0.5, 0, 0). Here k is in the reciprocal axes of the conventional cell."]}, "run_times": {"relaxation_and_ground_state": ["The learned potential PET-OMat, first guess at the structure, which DFT may not use (20 atoms): 8 s on 4 vCPUs (AMD EPYC).", "r²SCAN single point, 2 runs (20 atoms): 20 s (24 k-points) and 83 s (36 k-points, spin-polarised) on 4 vCPUs (Intel Xeon).", "r²SCAN single point, 2 runs (20 atoms): 14 s (140 k-points) and 90 s (36 k-points, spin-polarised) on 16 vCPUs (Intel Xeon).", "r²SCAN relaxation (20 atoms, 36 k-points, 7 steps): 46 s on 16 vCPUs (Intel Xeon).", "r²SCAN single point with band energies, 2 runs (20 atoms, 36 k-points): 9 s (bands at 38 k-points) and 31 s (bands at 97 k-points) on 16 vCPUs (Intel Xeon).", "r²SCAN+SOC single point with band energies, 2 runs (20 atoms, 24 k-points): 70 s (bands at 13 k-points) and 19 min (with a search for the band edges over many further k-points) on 16 vCPUs (Intel Xeon).", "Together these used 6.3 vCPU-hours."]}}